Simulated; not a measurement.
{"material": "amorphous C₈₉Si₁₁ at 3.115 g/cm³", "nominal_atomic_percent": {"C": 89.0, "Si": 11.0}, "how_its_cells_were_made": "Learned potentials (NEPs) cooled 6 melts of about 100 atoms (starting temperature 4800 to 5500 K) at 43 to 720 K/ps, at the stated density. Of several coolings of each, the amorphous one of lowest energy was annealed by the learned potential PET-MAD. The amorphous ones were 6 from NEP89. VASP, in r²SCAN+rVV10 without spin, then relaxed each glass's atoms at 0 K. Springs hindered gas molecules from forming while it was hot. The density is an input. So fast a quench leaves far more dangling bonds than a real film has, and the composition may really crystallise or unmix.", "cell": "Number 1 of 6. One cell's values scatter about the glass's.", "atoms_in_the_cell": {"C": 89, "Si": 11}, "structure": {"method": "A learned potential's quench, last relaxed in r²SCAN+rVV10 by our DFT code.", "cubic_cell_side_angstrom": 9.023, "positions_angstrom": {"C": [[0.54, 0.73, 4.68], [1.84, 0.26, 1.7], [0.81, 6.04, 3.6], [8.37, 3.95, 1.28], [2.74, 0.11, 3.91], [7.71, 6.7, 2.79], [7.96, 6.84, 8.99], [1.32, 3.76, 4.32], [2.27, 2.57, 4.71], [1.82, 1.27, 3.98], [8.57, 0.64, 0.44], [2.6, 5.72, 2.05], [0.93, 0.1, 0.35], [1.11, 3.87, 2.82], [8.03, 4.24, 3.92], [6.51, 3.91, 3.87], [7.89, 0.0, 1.75], [5.79, 7.34, 8.14], [7.66, 5.53, 7.93], [4.33, 2.81, 7.29], [6.18, 1.19, 8.48], [3.22, 5.21, 4.23], [4.32, 7.37, 1.59], [5.56, 4.84, 4.64], [8.71, 3.52, 2.66], [4.59, 8.26, 8.15], [5.7, 2.94, 1.83], [3.9, 6.55, 4.04], [1.74, 5.23, 4.64], [4.48, 5.54, 7.47], [6.54, 4.83, 8.84], [6.21, 2.51, 4.4], [8.51, 8.02, 2.77], [3.06, 4.81, 7.42], [4.88, 2.02, 4.54], [0.05, 4.91, 7.63], [2.18, 2.67, 6.24], [4.75, 0.79, 5.15], [1.91, 3.08, 0.48], [3.38, 3.66, 6.53], [3.69, 2.88, 4.19], [8.77, 2.04, 2.89], [4.08, 7.47, 5.23], [1.96, 2.9, 2.07], [5.73, 0.37, 6.18], [2.47, 1.34, 6.95], [5.25, 5.99, 3.6], [1.34, 1.56, 2.54], [8.11, 0.6, 6.97], [5.79, 0.86, 0.93], [7.68, 1.36, 2.23], [8.95, 8.43, 4.16], [0.86, 7.57, 3.32], [0.91, 5.3, 8.81], [1.19, 5.29, 2.34], [3.37, 3.2, 2.62], [3.2, 7.07, 2.66], [6.95, 7.94, 8.85], [0.22, 5.23, 1.16], [2.3, 4.62, 8.85], [6.52, 8.55, 1.2], [7.52, 0.33, 8.32], [7.27, 1.71, 4.88], [6.55, 1.86, 1.7], [3.49, 4.71, 2.75], [8.37, 5.81, 3.93], [8.95, 3.38, 4.9], [5.36, 5.89, 8.71], [3.03, 5.72, 0.64], [6.06, 4.23, 2.27], [3.21, 0.43, 0.94], [2.69, 7.07, 8.92], [5.06, 0.56, 7.61], [4.03, 4.18, 4.97], [3.69, 8.11, 0.42], [3.78, 8.86, 4.78], [7.94, 6.07, 1.34], [7.09, 4.76, 1.22], [8.64, 1.93, 4.42], [2.17, 8.19, 2.89], [7.1, 0.92, 6.02], [5.68, 7.74, 2.08], [4.54, 5.93, 0.99], [0.73, 7.44, 6.67], [4.88, 5.15, 2.33], [4.39, 2.48, 1.84], [4.36, 1.19, 1.35], [6.24, 6.96, 3.03], [3.95, 1.51, 7.34]], "Si": [[0.26, 3.24, 6.8], [1.46, 5.75, 6.45], [6.12, 4.98, 6.48], [3.53, 7.08, 7.12], [0.83, 7.31, 8.61], [5.95, 7.53, 6.13], [2.21, 1.42, 8.75], [0.9, 0.24, 6.44], [8.93, 2.61, 0.08], [8.22, 7.21, 5.4], [6.05, 3.12, 7.91]]}}, "density": {"method": "It's an input.", "g_per_cm3": 3.11}, "pressure": {"method": "The static pressure at that density, in r²SCAN+rVV10 by our DFT code.", "known_error": "It was within 1.5 GPa of VASP's in 19 films. It depends on the quench, and isn't a prediction of a deposited film's stress.", "gpa": 1.1}, "thermal_conductivity": {"method": "Calculated by the harmonic theory of Allen and Feldman, in r²SCAN+rVV10 without spin, by our plane-wave PAW DFT code. That relaxed the cell's atoms again at its volume, to 0.003 eV/Å, and found its force constants by perturbation theory, at 500 eV and the k-point (¼, ¼, ¼). They were interpolated to 4×4×4 wavevectors. The long-ranged forces of the Born charges are left out in this cell, where the filled and empty levels at that k-point, which may be a defect's, lie within 0.5 eV, and the levels there are smeared by 0.05 eV. A mode's diffusivity sums its couplings to the others by the heat flux, and we gave that sum's delta function a Gaussian's standard deviation of 2.7 meV, which is four spacings of the lower half of the modes. The modes have Bose–Einstein statistics, and the structure is frozen at every temperature. Anharmonicity, the long free paths of sound waves, any electrons' heat and a film's interfaces are left out.", "known_error": "It failed its check, and can read far too low. For 17 films of silicon nitride, silicon and carbon at room temperature, it gave a median 0.7 of the measured value, and 0.4 to 1.0 for eight in ten. It told them apart no better than one constant does. Hydrogenated silicon came out at a third of the measured value, and a bulk diamond-like carbon at under a tenth. Three carbon films read 0.8 to 1.5 at room temperature, and 0.4 to 0.9 at 100 K.", "cautions": ["Some of these results are doubtful; see the notes after them."], "at_300_k_w_per_m_k": 1.71, "along_x_y_and_z_at_300_k_w_per_m_k": [1.94, 1.85, 1.34], "by_temperature_w_per_m_k": {"100 K": 0.424, "150 K": 0.777, "200 K": 1.13, "250 K": 1.44, "300 K": 1.71, "400 K": 2.12, "500 K": 2.38, "600 K": 2.56}, "notes_on_the_results": {"cautions": ["In this cell, halving or doubling the Gaussian changes the value at 300 K by 15%.", "In this cell, halving or doubling the Gaussian changes the value at 100 K by 45%."]}}, "run_times": ["r²SCAN+rVV10 relaxation, perturbation theory and Allen–Feldman sums in our DFT code (100 atoms): 278 s on 16 vCPUs (AMD EPYC)."]}